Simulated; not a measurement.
{"material": "amorphous Si₈₄Mg₁₆ oxide", "family": "silicate glasses and oxynitrides", "design": {"base": "Si", "second": "Mg", "second_percent": 16, "third": null, "third_percent": 0, "fourth": null, "fourth_percent": 0, "nitrogen": 0}, "nominal_atomic_percent": {"Mg": 5.63, "O": 64.79, "Si": 29.58}, "method": "One cell of this glass, which learned potentials quenched from the melt and DFT then relaxed. One cell's values scatter about the glass's. Springs kept the hot anions from pairing. So fast a quench leaves more disorder than a real glass has, and the composition may really crystallise or unmix. VASP then calculated the cells in r²SCAN+rVV10 at one k-point, without spin. A cell counts as relaxed if no force is over 0.15 eV/Å. A learned potential proposes how the ions follow a strain or a field, and directions in which it slides are pinned. That can leave one cell's modulus a fifth too high. The moduli are Voigt's averages, an upper bound. Neighbours are counted within 1.32 times the cation's usual distance to its three nearest anions, and their means are over the cations. The mean bond length averages each kind of bond's median. The formation energy is from the elements' crystals and molecules, whose runs had their own cutoff and k-meshes, with no correction. The electrons' responses are plain r²SCAN's. The spectrum is of independent electrons on a finer mesh, with the empty bands raised by HSE06's shift. Tauc's line is fitted where α is 30,000 to 200,000 per cm, and no gap is given where it ends well below the cells' lowest transitions. The index is at 633 nm, from ε∞ in a finite field, with that spectrum's dispersion.", "check_against_measurements": {"summary": "Against measurements on dense films and bulk glasses of oxides and oxynitrides, this method's mean error, and its root-mean-square error in a change, were: density 1% low and 5% (45 cases); Young's modulus 18% low and 21% (29 cases); index 1% high and 3% (34 cases); dielectric constant κ 3% low and 37% (76 cases); Tauc gap 13% low and 23% (31 cases, and 1 with no value). Over amorphous materials of all sorts, they were 1% high and 2% for 50 bond lengths, and 1% high and 13% for 53 coordination numbers. No formation energy or thermal conductivity was compared.", "properties": {"density": {"bar": "met", "least_change_taken_as_resolved": "12%"}, "Young's modulus": {"bar": "missed, with an error in a change of 21% (23% among films), against a bar of 11% and 64% for predicting no change", "least_change_taken_as_resolved": "26%"}, "refractive index": {"bar": "missed, with an error in a change of 4.1% among films, against a bar of 3.5% and 19% for predicting no change", "least_change_taken_as_resolved": "7%"}, "dielectric constant κ": {"bar": "missed, with an error in a change of 37% (45% among films), against a bar of 15% and 90% for predicting no change", "least_change_taken_as_resolved": "45%"}, "Tauc gap": {"bar": "missed, with an error in a change of 23%, against a bar of 9% and 39% for predicting no change", "least_change_taken_as_resolved": "26%"}, "mean bond length": {"bar": "missed, with an error in a change of 2.7% among films, against a bar of 2% and 22% for predicting no change", "least_change_taken_as_resolved": "4%"}, "mean coordination number": {"bar": "missed, with an error in a change of 13% (15% among films), against a bar of 10% and 69% for predicting no change", "least_change_taken_as_resolved": "17%"}}}, "atoms_in_the_cell": {"Mg": 5, "O": 65, "Si": 30}, "density_g_per_cm3": 2.274, "youngs_modulus_gpa": 68.56, "mean_coordination": 4.029, "mean_bond_length_angstrom": 1.669, "formation_energy_ev_per_atom": -2.937, "static_dielectric_constant": 4.525, "refractive_index": 1.481, "tauc_gap_ev": 6.913, "bulk_modulus_gpa": 41.334, "shear_modulus_gpa": 28.017, "electronic_dielectric_constant": 2.169, "hse06_gap_between_levels_at_gamma_ev": 5.335, "failures": [], "structure_from_the_learned_potential": {"cubic_cell_side_angstrom": 11.375, "positions_angstrom": {"Mg": [[7.953, 5.796, 8.806], [2.221, 1.12, 4.862], [8.767, 8.551, 7.492], [6.665, 3.609, 5.999], [5.041, 1.163, 4.44]], "O": [[5.419, 10.878, 3.679], [3.112, 8.331, 3.731], [5.288, 8.746, 2.155], [5.918, 5.337, 6.231], [9.532, 8.752, 0.348], [0.523, 8.583, 3.94], [1.844, 2.694, 1.737], [3.99, 1.327, 5.998], [10.823, 7.125, 5.922], [6.14, 1.83, 0.109], [3.712, 1.955, 8.62], [3.824, 0.914, 0.959], [8.106, 3.955, 9.339], [1.222, 5.444, 9.661], [7.691, 9.665, 2.903], [9.31, 2.5, 4.346], [2.774, 9.879, 10.156], [10.65, 7.273, 9.826], [10.738, 6.479, 0.927], [8.871, 4.979, 1.977], [1.997, 8.194, 6.001], [10.744, 1.948, 1.934], [2.048, 10.618, 4.708], [10.131, 6.726, 3.438], [4.001, 6.96, 1.485], [8.163, 0.084, 4.799], [8.176, 1.303, 2.487], [1.722, 5.543, 7.031], [9.57, 0.057, 0.609], [8.429, 1.262, 8.689], [1.55, 7.717, 8.443], [9.223, 10.405, 7.276], [10.734, 5.144, 7.868], [3.666, 10.833, 7.9], [4.997, 8.901, 8.919], [8.446, 6.312, 11.095], [1.756, 1.091, 7.011], [6.145, 10.826, 1.075], [10.043, 10.96, 3.104], [0.033, 4.5, 2.459], [4.846, 3.694, 10.244], [6.176, 2.696, 8.038], [4.998, 11.21, 10.178], [1.044, 3.172, 8.382], [10.293, 4.671, 5.364], [1.562, 7.731, 11.047], [9.663, 10.376, 9.718], [6.775, 6.57, 1.78], [0.541, 2.693, 4.189], [5.853, 6.326, 8.732], [6.744, 4.343, 0.541], [6.638, 2.28, 4.527], [3.885, 6.933, 7.173], [7.62, 8.073, 9.013], [3.478, 1.815, 3.468], [0.427, 10.089, 0.026], [4.439, 3.366, 1.457], [4.159, 4.434, 7.925], [8.336, 3.197, 6.806], [9.384, 8.949, 4.741], [10.912, 2.275, 6.456], [5.825, 7.706, 11.009], [8.714, 6.481, 7.096], [10.993, 0.807, 8.551], [2.683, 9.345, 1.339]], "Si": [[1.835, 9.307, 11.318], [0.462, 1.828, 7.675], [9.51, 0.048, 8.46], [3.362, 0.958, 7.398], [4.108, 10.193, 9.302], [9.651, 0.767, 2.03], [8.828, 10.247, 3.936], [4.771, 3.172, 8.721], [4.968, 5.754, 7.408], [5.244, 0.496, 0.245], [3.391, 2.188, 1.924], [6.099, 7.831, 9.393], [10.588, 7.858, 4.495], [5.544, 3.321, 0.261], [1.927, 9.065, 4.641], [8.013, 1.572, 4.111], [3.573, 8.366, 2.237], [10.544, 3.088, 5.153], [7.899, 2.777, 8.288], [5.553, 7.378, 1.154], [7.724, 5.496, 0.985], [0.894, 4.762, 8.213], [2.283, 7.094, 7.115], [0.473, 2.947, 2.543], [10.062, 5.797, 6.542], [9.814, 7.249, 11.225], [10.172, 10.172, 11.203], [10.323, 5.659, 2.257], [0.911, 7.029, 9.755], [6.201, 10.179, 2.545]]}}, "structure_relaxed_by_dft": {"cubic_cell_side_angstrom": 11.354, "positions_angstrom": {"Mg": [[7.95, 5.778, 8.801], [2.216, 1.141, 4.854], [8.768, 8.521, 7.52], [6.661, 3.62, 5.954], [5.032, 1.155, 4.439]], "O": [[5.403, 10.859, 3.661], [3.126, 8.333, 3.75], [5.281, 8.735, 2.141], [5.905, 5.338, 6.192], [9.494, 8.745, 0.356], [0.535, 8.559, 3.926], [1.849, 2.678, 1.721], [3.99, 1.336, 5.997], [10.805, 7.116, 5.922], [6.14, 1.836, 0.091], [3.695, 1.943, 8.614], [3.833, 0.907, 0.952], [8.086, 3.941, 9.332], [1.216, 5.433, 9.656], [7.68, 9.639, 2.896], [9.293, 2.507, 4.321], [2.771, 9.867, 10.152], [10.632, 7.283, 9.811], [10.719, 6.478, 0.929], [8.866, 4.952, 1.977], [1.983, 8.201, 6.005], [10.722, 1.96, 1.917], [2.034, 10.62, 4.705], [10.107, 6.71, 3.439], [3.989, 6.935, 1.515], [8.146, 0.097, 4.774], [8.149, 1.318, 2.461], [1.706, 5.541, 7.021], [9.543, 0.076, 0.577], [8.403, 1.251, 8.655], [1.561, 7.709, 8.444], [9.203, 10.371, 7.24], [10.698, 5.14, 7.868], [3.656, 10.797, 7.881], [4.979, 8.861, 8.919], [8.432, 6.297, 11.079], [1.75, 1.082, 7.0], [6.154, 10.807, 1.063], [10.023, 10.953, 3.074], [0.055, 4.502, 2.459], [4.821, 3.699, 10.221], [6.159, 2.69, 8.029], [5.005, 11.184, 10.145], [1.028, 3.164, 8.358], [10.302, 4.658, 5.36], [1.567, 7.715, 11.049], [9.633, 10.331, 9.679], [6.777, 6.557, 1.809], [0.547, 2.679, 4.178], [5.842, 6.296, 8.708], [6.722, 4.354, 0.53], [6.618, 2.29, 4.503], [3.879, 6.924, 7.15], [7.613, 8.032, 9.024], [3.477, 1.806, 3.463], [0.415, 10.073, 0.023], [4.442, 3.358, 1.462], [4.143, 4.42, 7.887], [8.315, 3.206, 6.789], [9.384, 8.945, 4.726], [10.881, 2.235, 6.435], [5.804, 7.641, 11.0], [8.686, 6.47, 7.082], [10.966, 0.793, 8.543], [2.675, 9.336, 1.357]], "Si": [[1.83, 9.295, 11.313], [0.454, 1.812, 7.662], [9.482, 0.036, 8.431], [3.354, 0.945, 7.388], [4.101, 10.164, 9.287], [9.626, 0.783, 2.001], [8.818, 10.234, 3.92], [4.75, 3.165, 8.702], [4.958, 5.743, 7.381], [5.253, 0.495, 0.231], [3.395, 2.178, 1.918], [6.083, 7.793, 9.389], [10.575, 7.845, 4.489], [5.534, 3.323, 0.253], [1.926, 9.064, 4.64], [7.993, 1.583, 4.085], [3.57, 8.354, 2.25], [10.528, 3.073, 5.141], [7.875, 2.77, 8.271], [5.542, 7.341, 1.176], [7.716, 5.485, 0.994], [0.881, 4.757, 8.207], [2.277, 7.092, 7.105], [0.481, 2.945, 2.528], [10.038, 5.786, 6.53], [9.789, 7.245, 11.208], [10.14, 10.155, 11.171], [10.313, 5.649, 2.256], [0.915, 7.022, 9.754], [6.193, 10.157, 2.533]]}}, "run_times": ["melt and quench on the learned potential PET-MAD-S 1.6 (with VASP's single points, to correct its pressure), 4 runs (99 to 102 atoms): 4,656 to 7,473 s each on 4 vCPUs (AMD EPYC).", "r²SCAN+rVV10 relaxation in VASP, 6 runs (99 to 102 atoms): 273 to 604 s each on 16 vCPUs (AMD EPYC, Intel Xeon).", "r²SCAN response to a field in VASP, 4 runs (99 to 102 atoms): 1,026 to 1,936 s each on 16 vCPUs (AMD EPYC).", "r²SCAN+rVV10 force constants in VASP, 4 runs (99 to 102 atoms): 601 to 747 s each on 16 vCPUs (AMD EPYC, Intel Xeon).", "r²SCAN+rVV10 elastic constants in VASP, 6 runs (99 to 102 atoms): 691 to 1,237 s each on 16 vCPUs (AMD EPYC, Intel Xeon).", "HSE06 levels in VASP, 4 runs (99 to 102 atoms): 133 to 196 s each on 16 vCPUs (AMD EPYC, Intel Xeon).", "r²SCAN optical spectrum in VASP, 4 runs (99 to 102 atoms): 618 to 962 s each on 16 vCPUs (AMD EPYC).", "melt and quench on the learned potential PET-MAD-S 1.6, 2 runs (100 atoms): 2,757 to 2,894 s each on 4 vCPUs (Intel Xeon).", "r²SCAN response to a field in VASP (again, by damped steps, as the Born charges had missed their sum rule), 2 runs (99 to 102 atoms): 1,945 to 2,144 s each on 16 vCPUs (AMD EPYC)."]}